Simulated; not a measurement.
{"pair": "Na–In", "atomic_numbers": [11, 49], "series": ["Short-range repulsion between Na and another atom", "Short-range repulsion between In and another atom"], "about": "The energy of two neutral atoms as they're pushed together, over that of the separate atoms in the same method. It sets how an ion scatters and slows in plasma etching, sputtering and implantation. Each value is that of the lowest electronic state found with the nuclei at rest. A real collision can be too fast to stay in that state, and can eject electrons, and in a solid the neighbours change the last few eV.", "method": "All-electron calculations in PySCF, spin-unrestricted, with scalar relativity (spin-free X2C), Gaussian nuclei, density fitting and no spin–orbit coupling. The basis is Dyall's uncontracted all-electron triple-zeta one, to which we added even-tempered diffuse functions, and d and f functions in its gaps. It has no counterpoise correction. Of the functionals, r²SCAN is the main one, and only ωB97M-V has a term for dispersion.", "search": "At each distance r²SCAN searched the spins and the numbers of filled σ, π, δ and φ orbitals, in the like double-zeta basis, with real orbitals and the symmetry C2v. It moved one electron at a time, tried the neighbouring distances' configurations and orbitals, and tried opposite spins on the two atoms. The other methods ranked up to twelve of its configurations within 2 eV of its lowest, in that basis. Its own lowest few and each of theirs were then run in the triple-zeta basis, where each method gives its lowest. They all start from r²SCAN's orbitals, so they can miss a state that it puts higher or lacks, as where Hartree–Fock would part the two spins further, or slide into another of the same symmetry. No solution's stability was tested, so one may be a saddle point, and too high. For each free atom, up to eight within 2 eV were run in every method. A d-block atom was also run from every high-spin filling of its s and d orbitals, and of their hybrids. Under about 100 eV, Hartree–Fock then made a like search of its own for the pair, and gives the lower of its two results. MP2 and CCSD(T) weren't run on that search's states.", "correlated_methods": "CCSD(T) is unrestricted MP2 in the triple-zeta basis, plus the difference between CCSD(T) and MP2 in the double-zeta one, without its highest empty orbitals. For the pair it's the lowest over the configurations that are lowest in r²SCAN, ωB97M-V or MP2. A run with an amplitude over 0.6 has broken down, and isn't counted, for the pair or for an atom. CCSD(T) also needs the same Hartree–Fock determinant in both bases. So under 100 eV it isn't given where a jump in the difference between their MP2 correlation energies suggests otherwise, as at about 0.2% of points. MP2 and CCSD(T) correlate the outer 30 of the 60 electrons, and are given only at distances where a gap still lies between those and the rest. In MP2 tests of four heavy pairs that freeze shallow shells, that raised the repulsion by up to 4% at 20 to 110 eV, and by up to 16% at a few eV.", "formulas": "ZBL, Kr–C and Molière aren't calculations of this pair. They're the general screened Coulomb formulas that simulators of sputtering and implantation use, with the last two on Firsov's screening length, as in SDTrimSP's manual (Mutzke et al., report IPP 2019-02).", "numerical_checks": "A sample of 89 pairs was searched again, about twice as widely. Atoms with open d shells are the hardest to search, and there is one such atom in 39 of those pairs, and two in 14. Of the sample's 1845 distances, the second search was over 0.05 eV lower at 5 (at worst by 0.08 eV, for Mg–La at 2.2 Å, or 4% of its energy of 2.11 eV), and the first at 4 (at worst by 0.12 eV, for Br–Zr at 2 Å, or 7.1% of its energy of -1.67 eV). At 24 test geometries of 12 pairs, a much finer grid, exact integrals on the same density, and dropping fewer nearly dependent functions each moved r²SCAN's repulsion by at most 0.004 eV, and at most 0.7%.", "lab_check": "This sort of pair hasn't been checked against measurements, which we have only for pairs of noble gases. Pairs of noble gases missed our check against 26 curves of 14 pairs, which were fitted to the scattering of fast beams between 1954 and 1974, and mostly come from one review (Leonas, Sov. Phys. Usp. 15, 266 (1973)). At the middles of those curves, from 0.4 to 78 eV, r²SCAN's closest approach is off by a mean 5.4% (the mark was 5%, the signed mean is +3.7% and the worst 13%), CCSD(T)'s by 5.4% and the ZBL formula's by 9.7%. In its changes between pairs, of a mean 0.61 Å, r²SCAN is off by 21% (the mark was a third), with the right sign in 219 of the 222 over 0.1 Å.", "free_atoms_in_r²SCAN": {"Na": {"spin": 1, "highest_filled_level_eV": -3.11}, "In": {"spin": 1, "highest_filled_level_eV": -3.06}}, "energies_eV": [{"distance_Å": 0.2, "r²SCAN": 9777.9, "LDA": 9761.3, "PBE0": 9774.8, "ωB97M-V": 9778.5, "Hartree–Fock": 9787.5, "MP2": 9783.2, "CCSD(T)": 9783.6, "ZBL": 9758.7, "Kr–C": 9561.7, "Molière": 9286.2}, {"distance_Å": 0.25, "r²SCAN": 6010.3, "LDA": 5996.6, "PBE0": 6007.9, "ωB97M-V": 6010.8, "Hartree–Fock": 6017.6, "MP2": 6013.2, "CCSD(T)": 6013.6, "ZBL": 6032.6, "Kr–C": 5955.9, "Molière": 5909.7}, {"distance_Å": 0.3, "r²SCAN": 3960.3, "LDA": 3947.9, "PBE0": 3958.5, "ωB97M-V": 3960.9, "Hartree–Fock": 3967.6, "MP2": 3962.6, "CCSD(T)": 3963.1, "ZBL": 3946.0, "Kr–C": 3925.8, "Molière": 4016.5}, {"distance_Å": 0.35, "r²SCAN": 2763.0, "LDA": 2751.8, "PBE0": 2761.6, "ωB97M-V": 2763.7, "Hartree–Fock": 2771.2, "MP2": 2765.4, "CCSD(T)": 2766.0, "ZBL": 2691.6, "Kr–C": 2693.4, "Molière": 2857.6}, {"distance_Å": 0.4, "r²SCAN": 1982.1, "LDA": 1972.6, "PBE0": 1981.0, "ωB97M-V": 1982.9, "Hartree–Fock": 1989.1, "MP2": 1984.5, "CCSD(T)": 1984.7, "ZBL": 1897.2, "Kr–C": 1904.9, "Molière": 2100.5}, {"distance_Å": 0.45, "r²SCAN": 1432.6, "LDA": 1424.5, "PBE0": 1431.5, "ωB97M-V": 1433.1, "Hartree–Fock": 1438.2, "MP2": 1434.1, "CCSD(T)": 1434.2, "ZBL": 1373.0, "Kr–C": 1380.3, "Molière": 1581.0}, {"distance_Å": 0.5, "r²SCAN": 1050.1, "LDA": 1043.2, "PBE0": 1049.2, "ωB97M-V": 1050.5, "Hartree–Fock": 1055.1, "MP2": 1051.2, "CCSD(T)": 1051.3, "ZBL": 1015.4, "Kr–C": 1020.5, "Molière": 1211.2}, {"distance_Å": 0.6, "r²SCAN": 596.3, "LDA": 590.9, "PBE0": 595.6, "ωB97M-V": 596.6, "Hartree–Fock": 600.4, "MP2": 597.0, "CCSD(T)": 597.1, "ZBL": 584.7, "Kr–C": 585.6, "Molière": 737.9}, {"distance_Å": 0.7, "r²SCAN": 362.3, "LDA": 358.0, "PBE0": 361.7, "ωB97M-V": 362.5, "Hartree–Fock": 365.6, "MP2": 362.8, "CCSD(T)": 362.8, "ZBL": 354.6, "Kr–C": 353.6, "Molière": 465.1}, {"distance_Å": 0.8, "r²SCAN": 232.6, "LDA": 229.0, "PBE0": 232.2, "ωB97M-V": 232.8, "Hartree–Fock": 235.7, "MP2": 233.0, "CCSD(T)": 233.0, "ZBL": 223.5, "Kr–C": 221.9, "Molière": 300.0}, {"distance_Å": 0.9, "r²SCAN": 152.0, "LDA": 149.0, "PBE0": 151.9, "ωB97M-V": 152.7, "Hartree–Fock": 154.4, "MP2": 152.2, "CCSD(T)": 152.6, "ZBL": 145.2, "Kr–C": 143.5, "Molière": 196.7}, {"distance_Å": 1.0, "r²SCAN": 96.72, "LDA": 94.38, "PBE0": 96.67, "ωB97M-V": 97.15, "Hartree–Fock": 99.04, "MP2": 97.0, "CCSD(T)": 97.13, "ZBL": 96.57, "Kr–C": 94.92, "Molière": 130.7}, {"distance_Å": 1.1, "r²SCAN": 61.52, "LDA": 59.85, "PBE0": 61.6, "ωB97M-V": 61.92, "Hartree–Fock": 63.19, "MP2": 61.74, "CCSD(T)": 61.8, "ZBL": 65.56, "Kr–C": 63.91, "Molière": 87.69}, {"distance_Å": 1.2, "r²SCAN": 39.69, "LDA": 38.47, "PBE0": 39.87, "ωB97M-V": 40.07, "Hartree–Fock": 41.01, "MP2": 39.89, "CCSD(T)": 39.9, "ZBL": 45.31, "Kr–C": 43.64, "Molière": 59.34}, {"distance_Å": 1.3, "r²SCAN": 26.15, "LDA": 25.22, "PBE0": 26.37, "ωB97M-V": 26.5, "Hartree–Fock": 27.27, "MP2": 26.34, "CCSD(T)": 26.34, "ZBL": 31.82, "Kr–C": 30.12, "Molière": 40.44}, {"distance_Å": 1.4, "r²SCAN": 17.62, "LDA": 16.89, "PBE0": 17.87, "ωB97M-V": 17.94, "Hartree–Fock": 18.64, "MP2": 17.82, "CCSD(T)": 17.82, "ZBL": 22.67, "Kr–C": 20.98, "Molière": 27.72}, {"distance_Å": 1.5, "r²SCAN": 12.12, "LDA": 11.54, "PBE0": 12.38, "ωB97M-V": 12.41, "Hartree–Fock": 13.09, "MP2": 12.33, "CCSD(T)": 12.34, "ZBL": 16.37, "Kr–C": 14.71, "Molière": 19.1}, {"distance_Å": 1.6, "r²SCAN": 8.481, "LDA": 8.007, "PBE0": 8.742, "ωB97M-V": 8.748, "Hartree–Fock": 9.41, "MP2": 8.695, "CCSD(T)": 8.709, "ZBL": 11.97, "Kr–C": 10.38, "Molière": 13.22}, {"distance_Å": 1.8, "r²SCAN": 4.283, "LDA": 3.951, "PBE0": 4.52, "ωB97M-V": 4.504, "Hartree–Fock": 5.138, "MP2": 4.475, "CCSD(T)": 4.509, "ZBL": 6.615, "Kr–C": 5.236, "Molière": 6.405}, {"distance_Å": 2.0, "r²SCAN": 2.106, "LDA": 1.716, "PBE0": 2.257, "ωB97M-V": 2.318, "Hartree–Fock": 2.95, "MP2": 2.229, "CCSD(T)": 2.28, "ZBL": 3.8, "Kr–C": 2.68, "Molière": 3.142}, {"distance_Å": 2.2, "r²SCAN": 0.786, "LDA": 0.48, "PBE0": 0.915, "ωB97M-V": 0.976, "Hartree–Fock": 1.538, "MP2": 0.93, "CCSD(T)": 0.961, "ZBL": 2.254, "Kr–C": 1.387, "Molière": 1.557}, {"distance_Å": 2.4, "r²SCAN": 0.04, "LDA": -0.194, "PBE0": 0.156, "ωB97M-V": 0.223, "Hartree–Fock": 0.699, "MP2": 0.205, "CCSD(T)": 0.216, "ZBL": 1.372, "Kr–C": 0.724, "Molière": 0.778}, {"distance_Å": 2.6, "r²SCAN": -0.364, "LDA": -0.684, "PBE0": -0.252, "ωB97M-V": -0.317, "Hartree–Fock": 0.228, "MP2": -0.18, "CCSD(T)": -0.313, "ZBL": 0.852, "Kr–C": 0.381, "Molière": 0.391}], "closest_approach": {"about": "The turning point of a head-on collision with that energy in the centre-of-mass frame, by interpolating each method's energies.", "values": [{"energy_eV": 1, "distance_Å": {"r²SCAN": 2.159, "LDA": 2.101, "PBE0": 2.183, "ωB97M-V": 2.195, "Hartree–Fock": 2.316, "MP2": 2.186, "CCSD(T)": 2.192, "ZBL": 2.532, "Kr–C": 2.3, "Molière": 2.327}, "formulas'_errors_in_%_of_r²SCAN's_distance": {"ZBL": 17.3, "Kr–C": 6.5, "Molière": 7.8}, "of_the_methods_but_Hartree–Fock": {"spread_in_%_of_r²SCAN's_distance": 4.4, "against_ZBL": "all stop the atoms closer together"}}, {"energy_eV": 3, "distance_Å": {"r²SCAN": 1.904, "LDA": 1.871, "PBE0": 1.922, "ωB97M-V": 1.926, "Hartree–Fock": 1.994, "MP2": 1.918, "CCSD(T)": 1.923, "ZBL": 2.089, "Kr–C": 1.966, "Molière": 2.013}, "formulas'_errors_in_%_of_r²SCAN's_distance": {"ZBL": 9.7, "Kr–C": 3.2, "Molière": 5.7}, "of_the_methods_but_Hartree–Fock": {"spread_in_%_of_r²SCAN's_distance": 2.9, "against_ZBL": "all stop the atoms closer together"}}, {"energy_eV": 10, "distance_Å": {"r²SCAN": 1.553, "LDA": 1.539, "PBE0": 1.561, "ωB97M-V": 1.561, "Hartree–Fock": 1.581, "MP2": 1.56, "CCSD(T)": 1.56, "ZBL": 1.659, "Kr–C": 1.611, "Molière": 1.677}, "formulas'_errors_in_%_of_r²SCAN's_distance": {"ZBL": 6.8, "Kr–C": 3.7, "Molière": 7.9}, "of_the_methods_but_Hartree–Fock": {"spread_in_%_of_r²SCAN's_distance": 1.5, "against_ZBL": "all stop the atoms closer together"}}, {"energy_eV": 30, "distance_Å": {"r²SCAN": 1.266, "LDA": 1.258, "PBE0": 1.268, "ωB97M-V": 1.269, "Hartree–Fock": 1.276, "MP2": 1.268, "CCSD(T)": 1.268, "ZBL": 1.317, "Kr–C": 1.301, "Molière": 1.379}, "formulas'_errors_in_%_of_r²SCAN's_distance": {"ZBL": 4.0, "Kr–C": 2.7, "Molière": 8.9}, "of_the_methods_but_Hartree–Fock": {"spread_in_%_of_r²SCAN's_distance": 0.9, "against_ZBL": "all stop the atoms closer together"}}, {"energy_eV": 100, "distance_Å": {"r²SCAN": 0.993, "LDA": 0.987, "PBE0": 0.992, "ωB97M-V": 0.994, "Hartree–Fock": 0.998, "MP2": 0.993, "CCSD(T)": 0.994, "ZBL": 0.991, "Kr–C": 0.987, "Molière": 1.067}, "formulas'_errors_in_%_of_r²SCAN's_distance": {"ZBL": -0.1, "Kr–C": -0.6, "Molière": 7.5}, "of_the_methods_but_Hartree–Fock": {"spread_in_%_of_r²SCAN's_distance": 0.6, "against_ZBL": "they disagree on the sign"}}, {"energy_eV": 300, "distance_Å": {"r²SCAN": 0.742, "LDA": 0.739, "PBE0": 0.741, "ωB97M-V": 0.742, "Hartree–Fock": 0.744, "MP2": 0.742, "CCSD(T)": 0.742, "ZBL": 0.735, "Kr–C": 0.734, "Molière": 0.8}, "formulas'_errors_in_%_of_r²SCAN's_distance": {"ZBL": -0.8, "Kr–C": -1.0, "Molière": 7.9}, "of_the_methods_but_Hartree–Fock": {"spread_in_%_of_r²SCAN's_distance": 0.5, "against_ZBL": "all stop the atoms farther apart"}}, {"energy_eV": 1000, "distance_Å": {"r²SCAN": 0.508, "LDA": 0.507, "PBE0": 0.508, "ωB97M-V": 0.508, "Hartree–Fock": 0.509, "MP2": 0.508, "CCSD(T)": 0.508, "ZBL": 0.503, "Kr–C": 0.503, "Molière": 0.538}, "formulas'_errors_in_%_of_r²SCAN's_distance": {"ZBL": -1.1, "Kr–C": -0.9, "Molière": 5.8}, "of_the_methods_but_Hartree–Fock": {"spread_in_%_of_r²SCAN's_distance": 0.3, "against_ZBL": "all stop the atoms farther apart"}}, {"energy_eV": 3000, "distance_Å": {"r²SCAN": 0.3381, "LDA": 0.3376, "PBE0": 0.3381, "ωB97M-V": 0.3382, "Hartree–Fock": 0.3385, "MP2": 0.3382, "CCSD(T)": 0.3383, "ZBL": 0.3353, "Kr–C": 0.3352, "Molière": 0.3425}, "formulas'_errors_in_%_of_r²SCAN's_distance": {"ZBL": -0.8, "Kr–C": -0.9, "Molière": 1.3}, "of_the_methods_but_Hartree–Fock": {"spread_in_%_of_r²SCAN's_distance": 0.2, "against_ZBL": "all stop the atoms farther apart"}}]}, "momentum_transfer_cross_section": {"about": "The classical scattering integral of 1 − cos θ over the impact area, at that energy in the centre-of-mass frame, by our own quadrature. A calculated curve counts only where it's positive, so the pair's attraction is left out. The nuclear stopping is the energy that the moving atom loses to one at rest, integrated over the impact area, and so is that area times half its loss in a head-on collision. It's for the elements' mean masses, and leaves out electronic stopping.", "values": [{"energy_eV": 100, "area_Å²": {"r²SCAN": 3.59, "LDA": 3.55, "PBE0": 3.59, "ωB97M-V": 3.6, "Hartree–Fock": 3.62, "MP2": 3.59, "CCSD(T)": 3.59, "ZBL": 3.68, "Kr–C": 3.65, "Molière": 4.21}, "formulas'_errors_in_%_of_r²SCAN's_area": {"ZBL": 2.6, "Kr–C": 1.6, "Molière": 17.2}, "nuclear_stopping": {"Na on In": {"energy_in_the_laboratory_eV": 120, "eV_Å²": {"r²SCAN": 120.0, "ZBL": 123.0}}, "In on Na": {"energy_in_the_laboratory_eV": 599, "eV_Å²": {"r²SCAN": 598.0, "ZBL": 614.0}}}}, {"energy_eV": 300, "area_Å²": {"r²SCAN": 2.15, "LDA": 2.13, "PBE0": 2.15, "ωB97M-V": 2.15, "Hartree–Fock": 2.16, "MP2": 2.15, "CCSD(T)": 2.15, "ZBL": 2.1, "Kr–C": 2.09, "Molière": 2.48}, "formulas'_errors_in_%_of_r²SCAN's_area": {"ZBL": -2.4, "Kr–C": -2.7, "Molière": 15.2}, "nuclear_stopping": {"Na on In": {"energy_in_the_laboratory_eV": 360, "eV_Å²": {"r²SCAN": 215.0, "ZBL": 210.0}}, "In on Na": {"energy_in_the_laboratory_eV": 1798, "eV_Å²": {"r²SCAN": 1070.0, "ZBL": 1050.0}}}}, {"energy_eV": 1000, "area_Å²": {"r²SCAN": 1.05, "LDA": 1.04, "PBE0": 1.05, "ωB97M-V": 1.05, "Hartree–Fock": 1.05, "MP2": 1.05, "CCSD(T)": 1.05, "ZBL": 1.03, "Kr–C": 1.03, "Molière": 1.2}, "formulas'_errors_in_%_of_r²SCAN's_area": {"ZBL": -1.9, "Kr–C": -1.7, "Molière": 15.0}, "nuclear_stopping": {"Na on In": {"energy_in_the_laboratory_eV": 1200, "eV_Å²": {"r²SCAN": 349.0, "ZBL": 343.0}}, "In on Na": {"energy_in_the_laboratory_eV": 5994, "eV_Å²": {"r²SCAN": 1740.0, "ZBL": 1710.0}}}}, {"energy_eV": 3000, "area_Å²": {"r²SCAN": 0.496, "LDA": 0.494, "PBE0": 0.496, "ωB97M-V": 0.496, "Hartree–Fock": 0.497, "MP2": 0.496, "CCSD(T)": 0.496, "ZBL": 0.482, "Kr–C": 0.484, "Molière": 0.53}, "formulas'_errors_in_%_of_r²SCAN's_area": {"ZBL": -2.8, "Kr–C": -2.5, "Molière": 6.8}, "nuclear_stopping": {"Na on In": {"energy_in_the_laboratory_eV": 3601, "eV_Å²": {"r²SCAN": 496.0, "ZBL": 483.0}}, "In on Na": {"energy_in_the_laboratory_eV": 17983, "eV_Å²": {"r²SCAN": 2480.0, "ZBL": 2410.0}}}}]}, "electronic_states": {"about": "In r²SCAN. The screening is the energy as a share of the bare nuclei's repulsion. The spin is the excess of electrons with one spin over those with the other, or 2S. Where S² is well over S(S + 1), the determinant mixes several spin states, and its spin needn't be the true ground state's. Other methods' spins are given where their lowest configuration's differs. A dipole is positive if the second atom's end is. The next configuration's energy is over the lowest's, and is given only where one that was run lies within 1 eV. It has to differ in its numbers of σ, π, δ or φ electrons, or of doubly filled orbitals.", "values": [{"distance_Å": 0.2, "screening": 0.252, "electrons": "24 σ, 28 π, 8 δ", "spin": 0, "S²": 0.0, "highest_filled_level_eV": -7.62, "dipole_D": -1.0, "starts_tried": 4}, {"distance_Å": 0.25, "screening": 0.194, "electrons": "24 σ, 28 π, 8 δ", "spin": 0, "S²": 0.0, "highest_filled_level_eV": -7.58, "dipole_D": -1.8, "starts_tried": 5}, {"distance_Å": 0.3, "screening": 0.153, "electrons": "24 σ, 28 π, 8 δ", "spin": 0, "S²": 0.0, "highest_filled_level_eV": -7.41, "dipole_D": -2.54, "starts_tried": 5}, {"distance_Å": 0.35, "screening": 0.125, "electrons": "24 σ, 28 π, 8 δ", "spin": 0, "S²": 0.0, "highest_filled_level_eV": -6.75, "dipole_D": -3.04, "starts_tried": 8}, {"distance_Å": 0.4, "screening": 0.102, "electrons": "25 σ, 27 π, 8 δ", "spin": 2, "S²": 2.01, "highest_filled_level_eV": -5.94, "dipole_D": -0.11, "spin_in_other_methods": {"LDA": 0, "ωB97M-V": 0, "CCSD(T)": 0}, "next_configuration_eV": 0.24, "starts_tried": 11}, {"distance_Å": 0.45, "screening": 0.0831, "electrons": "24 σ, 28 π, 8 δ", "spin": 0, "S²": 0.0, "highest_filled_level_eV": -5.66, "dipole_D": -0.75, "spin_in_other_methods": {"Hartree–Fock": 2}, "next_configuration_eV": 0.22, "starts_tried": 9}, {"distance_Å": 0.5, "screening": 0.0677, "electrons": "24 σ, 28 π, 8 δ", "spin": 0, "S²": 0.0, "highest_filled_level_eV": -6.2, "dipole_D": -0.36, "starts_tried": 7}, {"distance_Å": 0.6, "screening": 0.0461, "electrons": "24 σ, 28 π, 8 δ", "spin": 0, "S²": 0.0, "highest_filled_level_eV": -6.08, "dipole_D": 0.36, "starts_tried": 7}, {"distance_Å": 0.7, "screening": 0.0327, "electrons": "24 σ, 28 π, 8 δ", "spin": 0, "S²": 0.0, "highest_filled_level_eV": -5.36, "dipole_D": 0.25, "starts_tried": 8}, {"distance_Å": 0.8, "screening": 0.024, "electrons": "24 σ, 28 π, 8 δ", "spin": 0, "S²": 0.0, "highest_filled_level_eV": -4.86, "dipole_D": -0.05, "next_configuration_eV": 0.2, "starts_tried": 14}, {"distance_Å": 0.9, "screening": 0.0176, "electrons": "26 σ, 26 π, 8 δ", "spin": 4, "S²": 6.0, "highest_filled_level_eV": -4.19, "dipole_D": 1.26, "spin_in_other_methods": {"LDA": 2}, "next_configuration_eV": 0.04, "starts_tried": 18}, {"distance_Å": 1.0, "screening": 0.0125, "electrons": "26 σ, 26 π, 8 δ", "spin": 2, "S²": 2.06, "highest_filled_level_eV": -4.74, "dipole_D": -3.34, "starts_tried": 17}, {"distance_Å": 1.1, "screening": 0.00872, "electrons": "26 σ, 26 π, 8 δ", "spin": 2, "S²": 2.03, "highest_filled_level_eV": -4.27, "dipole_D": -3.48, "next_configuration_eV": 0.93, "starts_tried": 11}, {"distance_Å": 1.2, "screening": 0.00614, "electrons": "26 σ, 26 π, 8 δ", "spin": 2, "S²": 2.02, "highest_filled_level_eV": -4.01, "dipole_D": -3.6, "next_configuration_eV": 0.75, "starts_tried": 10}, {"distance_Å": 1.3, "screening": 0.00438, "electrons": "26 σ, 26 π, 8 δ", "spin": 2, "S²": 2.02, "highest_filled_level_eV": -3.84, "dipole_D": -3.75, "next_configuration_eV": 0.63, "starts_tried": 10}, {"distance_Å": 1.4, "screening": 0.00318, "electrons": "26 σ, 26 π, 8 δ", "spin": 2, "S²": 2.02, "highest_filled_level_eV": -3.71, "dipole_D": -3.89, "next_configuration_eV": 0.54, "starts_tried": 10}, {"distance_Å": 1.5, "screening": 0.00234, "electrons": "26 σ, 26 π, 8 δ", "spin": 2, "S²": 2.01, "highest_filled_level_eV": -3.6, "dipole_D": -4.01, "next_configuration_eV": 0.45, "starts_tried": 10}, {"distance_Å": 1.6, "screening": 0.00175, "electrons": "26 σ, 26 π, 8 δ", "spin": 2, "S²": 2.01, "highest_filled_level_eV": -3.5, "dipole_D": -4.13, "next_configuration_eV": 0.37, "starts_tried": 11}, {"distance_Å": 1.8, "screening": 0.000993, "electrons": "26 σ, 26 π, 8 δ", "spin": 2, "S²": 2.01, "highest_filled_level_eV": -3.32, "dipole_D": -4.35, "next_configuration_eV": 0.16, "starts_tried": 13}, {"distance_Å": 2.0, "screening": 0.000543, "electrons": "27 σ, 25 π, 8 δ", "spin": 2, "S²": 2.01, "highest_filled_level_eV": -3.5, "dipole_D": -2.28, "next_configuration_eV": 0.08, "starts_tried": 13}, {"distance_Å": 2.2, "screening": 0.000223, "electrons": "27 σ, 25 π, 8 δ", "spin": 2, "S²": 2.01, "highest_filled_level_eV": -3.29, "dipole_D": -2.97, "next_configuration_eV": 0.32, "starts_tried": 13}, {"distance_Å": 2.4, "screening": 1.22e-05, "electrons": "27 σ, 25 π, 8 δ", "spin": 2, "S²": 2.01, "highest_filled_level_eV": -3.11, "dipole_D": -3.52, "next_configuration_eV": 0.39, "starts_tried": 13}, {"distance_Å": 2.6, "screening": -0.000122, "electrons": "27 σ, 25 π, 8 δ", "spin": 2, "S²": 2.01, "highest_filled_level_eV": -2.97, "dipole_D": -3.93, "spin_in_other_methods": {"LDA": 0, "ωB97M-V": 0, "MP2": 0, "CCSD(T)": 0}, "next_configuration_eV": 0.22, "starts_tried": 13}]}, "convergence_with_the_basis": [{"distance_Å": 0.35, "r²SCAN_eV": {"double_zeta": 2792.3, "triple_zeta": 2763.0, "quadruple_zeta": 2759.1}, "triple_over_quadruple_in_%": 0.1}, {"distance_Å": 0.7, "r²SCAN_eV": {"double_zeta": 366.7, "triple_zeta": 362.3, "quadruple_zeta": 361.6}, "triple_over_quadruple_in_%": 0.2}, {"distance_Å": 1.3, "r²SCAN_eV": {"double_zeta": 26.36, "triple_zeta": 26.15, "quadruple_zeta": 26.12}, "triple_over_quadruple_in_%": 0.1}, {"distance_Å": 2.0, "r²SCAN_eV": {"double_zeta": 2.116, "triple_zeta": 2.106, "quadruple_zeta": 2.099}, "triple_over_quadruple_in_%": 0.4}], "against_VASP": {"about": "How close VASP's PAW files can come. These are other runs than those above: r²SCAN without spin and with Fermi smearing of 0.3 eV, for the pair and its atoms, so that both codes treat spin and occupations alike. The values are free energies. VASP had its PBE-made files, a cubic box of 11 Å and the stated cutoff. Its error is against PySCF with all electrons, and includes those of its frozen cores, its overlapping spheres, its cutoff and its box, and that of PySCF's basis. The box's reached 3.5% in tests with Cs, at 3 eV. VASP's error is given as a percentage only where the all-electron repulsion is over 3 eV. A null is a run that didn't converge or finish, as VASP's may not where its spheres overlap far.", "values": [{"distance_Å": 0.8, "all_electrons_eV": 232.8, "VASP_eV": {"Na and In at 400 eV": 18.58, "Na_pv and In_d at 400 eV": 78.72, "Na_sv_GW and In_sv_GW at 900 eV": 312.6}, "error_in_%": {"Na and In at 400 eV": -92.0, "Na_pv and In_d at 400 eV": -66.2, "Na_sv_GW and In_sv_GW at 900 eV": 34.3}}, {"distance_Å": 0.9, "all_electrons_eV": 152.5, "VASP_eV": {"Na and In at 400 eV": 15.37, "Na_pv and In_d at 400 eV": 40.59, "Na_sv_GW and In_sv_GW at 900 eV": 179.6}, "error_in_%": {"Na and In at 400 eV": -89.9, "Na_pv and In_d at 400 eV": -73.4, "Na_sv_GW and In_sv_GW at 900 eV": 17.8}}, {"distance_Å": 1.0, "all_electrons_eV": 97.3, "VASP_eV": {"Na and In at 400 eV": 13.2, "Na_pv and In_d at 400 eV": 23.99, "Na_sv_GW and In_sv_GW at 900 eV": 105.4}, "error_in_%": {"Na and In at 400 eV": -86.4, "Na_pv and In_d at 400 eV": -75.3, "Na_sv_GW and In_sv_GW at 900 eV": 8.3}}, {"distance_Å": 1.1, "all_electrons_eV": 62.01, "VASP_eV": {"Na and In at 400 eV": 11.59, "Na_pv and In_d at 400 eV": 17.92, "Na_sv_GW and In_sv_GW at 900 eV": 63.99}, "error_in_%": {"Na and In at 400 eV": -81.3, "Na_pv and In_d at 400 eV": -71.1, "Na_sv_GW and In_sv_GW at 900 eV": 3.2}}, {"distance_Å": 1.2, "all_electrons_eV": 40.13, "VASP_eV": {"Na and In at 400 eV": 10.23, "Na_pv and In_d at 400 eV": 15.91, "Na_sv_GW and In_sv_GW at 900 eV": 40.69}, "error_in_%": {"Na and In at 400 eV": -74.5, "Na_pv and In_d at 400 eV": -60.4, "Na_sv_GW and In_sv_GW at 900 eV": 1.4}}, {"distance_Å": 1.3, "all_electrons_eV": 26.54, "VASP_eV": {"Na and In at 400 eV": 8.955, "Na_pv and In_d at 400 eV": 14.65, "Na_sv_GW and In_sv_GW at 900 eV": 27.07}, "error_in_%": {"Na and In at 400 eV": -66.3, "Na_pv and In_d at 400 eV": -44.8, "Na_sv_GW and In_sv_GW at 900 eV": 2.0}}, {"distance_Å": 1.4, "all_electrons_eV": 17.97, "VASP_eV": {"Na and In at 400 eV": 7.7, "Na_pv and In_d at 400 eV": 12.98, "Na_sv_GW and In_sv_GW at 900 eV": 18.56}, "error_in_%": {"Na and In at 400 eV": -57.1, "Na_pv and In_d at 400 eV": -27.8, "Na_sv_GW and In_sv_GW at 900 eV": 3.3}}, {"distance_Å": 1.5, "all_electrons_eV": 12.43, "VASP_eV": {"Na and In at 400 eV": 6.47, "Na_pv and In_d at 400 eV": 10.84, "Na_sv_GW and In_sv_GW at 900 eV": 12.94}, "error_in_%": {"Na and In at 400 eV": -48.0, "Na_pv and In_d at 400 eV": -12.8, "Na_sv_GW and In_sv_GW at 900 eV": 4.1}}, {"distance_Å": 1.6, "all_electrons_eV": 8.758, "VASP_eV": {"Na and In at 400 eV": 5.301, "Na_pv and In_d at 400 eV": 8.534, "Na_sv_GW and In_sv_GW at 900 eV": 9.135}, "error_in_%": {"Na and In at 400 eV": -39.5, "Na_pv and In_d at 400 eV": -2.6, "Na_sv_GW and In_sv_GW at 900 eV": 4.3}}, {"distance_Å": 1.8, "all_electrons_eV": 4.461, "VASP_eV": {"Na and In at 400 eV": 3.289, "Na_pv and In_d at 400 eV": 4.622, "Na_sv_GW and In_sv_GW at 900 eV": 4.642}, "error_in_%": {"Na and In at 400 eV": -26.3, "Na_pv and In_d at 400 eV": 3.6, "Na_sv_GW and In_sv_GW at 900 eV": 4.1}}, {"distance_Å": 2.0, "all_electrons_eV": 2.212, "VASP_eV": {"Na and In at 400 eV": 1.812, "Na_pv and In_d at 400 eV": 2.272, "Na_sv_GW and In_sv_GW at 900 eV": 2.294}}]}, "run_times": ["a free atom's levels in PySCF, in r²SCAN and then Hartree–Fock, to choose its frozen core, 2 runs (1 atoms): 3 s each on 16 vCPUs (AMD EPYC).", "all-electron runs of a free atom in PySCF: a search of its configurations in r²SCAN, and then LDA, PBE0, ωB97M-V, Hartree–Fock, MP2 and CCSD(T), 2 runs (1 atoms): 14 to 30 s each on 16 vCPUs (AMD EPYC, Intel Xeon).", "all-electron runs of the pair at each distance in PySCF: a search of its configurations in r²SCAN, and then LDA, PBE0, ωB97M-V, Hartree–Fock, MP2 and CCSD(T) (2 atoms): 2,099 s on 32 vCPUs (AMD EPYC).", "a search of the pair's configurations, in all-electron Hartree–Fock in PySCF (2 atoms): 495 s on 16 vCPUs (AMD EPYC).", "all-electron r²SCAN single points without spin in PySCF, of the pair and its atoms (2 atoms): 74 s on 16 vCPUs (AMD EPYC)."]}